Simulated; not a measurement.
{"formula": "Y4Au3Al", "space_group": "Pmm2", "property": "plasma frequency and Fermi velocity", "method": {"name": "r²SCAN", "program": "The DFT code and BoltzTraP2 26.3.1", "known_error": "In our tests on 28 metals, its plasma frequencies missed the measured ones by 13% in the median and were mostly too high, most of all in the magnets Fe and FeSn, at 1.7 and 2.6 times the measured."}, "notes": ["BoltzTraP2 interpolated the bands from 1283 irreducible k-points. The sums over the Fermi surface are at 300 K, without spin–orbit coupling. The plasma frequency is Drude's, unscreened. All electrons are taken to have one mean free path λ, which isn't calculated. Correlations that make electrons heavier are left out."], "structure": {"cell": {"a": 3.773, "b": 4.575, "c": 11.166}, "sites": [["Y", "1a", 0, 0, 0], ["Y", "1b", 0, 0.5, 0.2941], ["Y", "1c", 0.5, 0, 0.5069], ["Y", "1d", 0.5, 0.5, 0.7827], ["Au", "1a", 0, 0, 0.7313], ["Au", "1b", 0, 0.5, 0.5603], ["Au", "1c", 0.5, 0, 0.2224], ["Al", "1d", 0.5, 0.5, 0.0729]], "relaxed_in": "r²SCAN", "starting_structure": "a calculated one from the Alexandria database"}, "values": {"plasma_frequency_eV": 2.93, "rms_fermi_velocity_1e5_m_per_s": 3.36, "resistivity_times_mean_free_path_1e-16_ohm_m2": 21.1, "lowest_plasma_frequency_eV": 1.67, "highest_plasma_frequency_eV": 4.08, "resistivity_times_mean_free_path_along_best_axis_1e-16_ohm_m2": 11.4, "resistivity_times_mean_free_path_along_worst_axis_1e-16_ohm_m2": 54.6}, "ground_state": {"method": "r²SCAN", "program": "dft", "energy_above_hull_meV_per_atom": 25, "magnetic_order": "none"}, "notes_on_the_results": {"notes": ["The plasma frequency is 4.08 eV along a, 2.53 along b and 1.67 along c, with a root mean square of 2.93. On their own k-mesh, these sums have 0.70 states per eV and atom at the Fermi level.", "The resistivity times λ is 11.4 × 10⁻¹⁶ Ω m² along a, 27.7 along b and 54.6 along c, with a harmonic mean of 21.1."]}, "run_times": {"this_property": ["r²SCAN single point with band energies (8 atoms, 252 k-points, bands at 80 k-points): 27 s on 4 vCPUs (AMD EPYC).", "r²SCAN single point with band energies, 6 runs (8 atoms, 252 k-points): from 12 s (bands at 192 k-points) to 42 s (bands at 1,283 k-points) on 16 vCPUs (AMD EPYC), summing to 2.2 min.", "BoltzTraP2, band interpolation and Boltzmann transport, 4 runs (8 atoms, 8 bands): from 3 s (80 irreducible k-points) to 10 s (1,283 irreducible k-points) on 4 vCPUs (Intel Xeon), summing to 21 s.", "Together these used 38 vCPU-minutes."]}}